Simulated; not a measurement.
{"formula": "Ca2Pd3As5", "space_group": "Ibam", "property": "plasma frequency and Fermi velocity", "method": {"name": "r²SCAN", "program": "The DFT code and BoltzTraP2 26.3.1", "known_error": "In our tests on 28 metals, its plasma frequencies missed the measured ones by 13% in the median and were mostly too high, most of all in the magnets Fe and FeSn, at 1.7 and 2.6 times the measured."}, "notes": ["BoltzTraP2 interpolated the bands from 1619 irreducible k-points. The sums over the Fermi surface are at 300 K, without spin–orbit coupling. The plasma frequency is Drude's, unscreened. All electrons are taken to have one mean free path λ, which isn't calculated. Correlations that make electrons heavier are left out."], "structure": {"cell": {"a": 10.182, "b": 11.717, "c": 6.641}, "sites": [["Ca", "8j", 0.2258, 0.3747, 0], ["Pd", "4a", 0, 0, 0.25], ["Pd", "8j", 0.1055, 0.6444, 0], ["As", "4b", 0.5, 0, 0.25], ["As", "8g", 0, 0.221, 0.25], ["As", "8j", 0.1545, 0.108, 0]], "relaxed_in": "r²SCAN", "starting_structure": "a calculated one from the Alexandria database"}, "values": {"plasma_frequency_eV": 2.74, "rms_fermi_velocity_1e5_m_per_s": 3.7, "resistivity_times_mean_free_path_1e-16_ohm_m2": 26.4, "lowest_plasma_frequency_eV": 1.98, "highest_plasma_frequency_eV": 3.4, "resistivity_times_mean_free_path_along_best_axis_1e-16_ohm_m2": 18.2, "resistivity_times_mean_free_path_along_worst_axis_1e-16_ohm_m2": 46.4}, "ground_state": {"method": "r²SCAN", "program": "dft", "energy_above_hull_meV_per_atom": 116, "magnetic_order": "none"}, "notes_on_the_results": {"notes": ["The plasma frequency is 3.40 eV along c, 2.65 along b and 1.98 along a, with a root mean square of 2.74. On their own k-mesh, these sums have 0.41 states per eV and atom at the Fermi level.", "The resistivity times λ is 18.2 × 10⁻¹⁶ Ω m² along c, 27.1 along b and 46.4 along a, with a harmonic mean of 26.4."]}, "run_times": {"this_property": ["r²SCAN single point with band energies, 10 runs (20 atoms, 144 k-points): from 25 s (bands at 38 k-points) to 2.5 min (bands at 809 k-points) on 16 vCPUs, summing to 14 min.", "BoltzTraP2, band interpolation and Boltzmann transport, 5 runs (20 atoms, 6 bands): from 3 s (38 irreducible k-points) to 15 s (1,619 irreducible k-points) on 4 vCPUs (AMD EPYC), summing to 32 s.", "Together these used 3.7 vCPU-hours."]}}